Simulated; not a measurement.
{"formula": "HTeO3", "space_group": "Pna2_1", "property": "point defect", "of": {"defect": "N on O's site", "site": ["O", "4a", 0.2323, 0.0048, 0.6764]}, "method": {"name": "r²SCAN+rVV10 supercell at one k-point, searched from several starting structures in PBEsol, corrected for its size, and set against HSE06's band edges", "program": "VASP 6.6.1, with our DFT code for the band edges and the permittivity, and pydefect 0.10.1 for the correction", "known_error": "Twenty-four acceptors' levels were 0.26 eV from measured ones on average, and mostly too deep, and localised holes were up to 0.8 eV too deep; formation energies were 0.5 eV off for Schottky and Frenkel pairs, nearly all in halides, and a like calculation of neutral oxygen vacancies was 0.8 eV off."}, "notes": ["Charges from +1 to −1 were calculated, in a supercell of 80 atoms whose images lie 9.3 Å apart. There, at one mean-value k-point, away from Γ, VASP relaxed twelve defect structures with PBEsol, and then, with r²SCAN+rVV10, the best at each charge that the defect held. A relaxation stops, often at its first step in the second functional, once it is predicted to gain under 4 meV more in the first or 8 meV in the second, and that gain is counted. One that runs out of steps may have up to 50 meV left. The size correction (after Kumagai and Oba) uses a static permittivity of 9.2 to 14.8 by axis. Of three sites it is on the one that is lowest at a charge of −1, by 0.66 and 0.72 eV in PBEsol. Its other charges were started only there, and on another site its levels may differ. Of the six sites that O has, only three were calculated.", "The remaining notes are on the crystal's structure and ground state.", "The gap in r²SCAN+rVV10 is typically 20 to 30% too narrow, by our tests."], "caution": "Some of these results are doubtful; see the notes after them.", "structure": {"cell": {"a": 12.017, "b": 8.018, "c": 4.726}, "sites": [["H", "4a", 0.2224, 0.1145, 0], ["H", "4a", 0.2495, 0.385, 0.1966], ["Te", "4a", 0.0603, 0.6404, 0.0437], ["Te", "4a", 0.1104, 0.0343, 0.4099], ["O", "4a", 0.0152, 0.9073, 0.6687], ["O", "4a", 0.0492, 0.546, 0.4057], ["O", "4a", 0.0762, 0.2349, 0.6123], ["O", "4a", 0.1484, 0.838, 0.2204], ["O", "4a", 0.209, 0.1693, 0.1837], ["O", "4a", 0.2323, 0.0048, 0.6764]], "relaxed_in": "r²SCAN+rVV10", "starting_structure": "a calculated one from the Materials Project"}, "values": {"host_band_gap_eV": 3.96, "stable_charges": [1, 0, -1], "transition_levels": [{"charges": "+1/0", "above_valence_band_eV": null, "below_conduction_band_eV": null}, {"charges": "0/-1", "above_valence_band_eV": 1.07, "below_conduction_band_eV": 2.89, "kind": "hole localised at the defect"}], "formation_energy_with_fermi_level_at_valence_band_top_eV": {"+1": 3.48, "0": 4.23, "-1": 5.3}, "formation_energy_with_fermi_level_in_mid_gap_eV": 3.32, "growth_for_these_energies": {"chemical_potentials_from_elements_at_0_K_eV": {"N": -1.03, "O": -0.95}, "in_equilibrium_with": ["N₂ gas at 1000 K and 1 bar", "solid H₂O from the Materials Project", "solid TeO₂ from the Materials Project"]}, "unpaired_electrons": {"+1": 0, "0": 1, "-1": 0}, "capture_of_a_carrier": {"charge_before": 0, "captures": "electron", "zero_phonon_line_eV": 2.89, "relaxation_energy_eV": 1.14, "mean_phonon_energy_meV": 108, "huang_rhys_factor": null, "classical_barrier_to_nonradiative_capture_eV": 0.68, "emission_peak_if_radiative_eV": 1.76, "emission_width_at_300_K_eV": 0.84}}, "ground_state": {"method": "r²SCAN+rVV10", "program": "our DFT code", "energy_above_hull_meV_per_atom": 0, "magnetic_order": "none"}, "notes_on_the_results": {"notes": ["Aligned by the mean electrostatic potential, HSE06's valence-band top lies 0.57 eV below r²SCAN+rVV10's, and its conduction-band bottom 0.36 eV above r²SCAN+rVV10's, whose gap is 3.03 eV with the supercell's settings. These values leave out spin–orbit coupling, which hardly changes the ground state's gap. Unless it is said below, a deep level stays put while those edges move, so its depth changes by that edge's shift.", "The level (+1/0) isn't settled, since if the localised hole comes out too deep, it comes out too near the valence band. The crossing (+1/−1) doesn't depend on that, and lies 0.91 eV above the valence-band top. At the level (0/−1) the hole is localised on a single O (one with 1 Te neighbour). Its energy is taken from the orbital that it empties, in the distorted cell with that orbital filled, since r²SCAN would spread it out, and moves with the valence-band top from r²SCAN to HSE06.", "At a charge of −1, it has 2 H at 1.03 to 1.06 Å, where O had 1 H at 0.99 Å. At a charge of +1, it has 1 H at 1.05 Å, where O had 1 H at 0.99 Å, and lies 0.5 Å off the site. At a charge of 0 the defect has the localised hole. 85% of its orbital is on one O. The O's bond to Te, of 1.84 Å, lengthens by 0.09 Å.", "By these energies the crystal can't form from H₂ and O₂ at 1000 K and 1 bar (−0.71 eV for H and −1.10 eV for O), so the growth that needs the least of those gases is taken, whether or not it is the best.", "At a charge of 0 the defect can capture an electron from the conduction-band bottom, which frees 2.89 eV. The atoms then move, by 3.9 amu^½ Å in mass-weighted distance, and give 1.14 eV to phonons, so the emission peaks at 1.76 eV. Of that relaxation, 0.32 eV is the correction for the cell's size, mostly for the ions' polarisation beyond it. The motion and its forces are only those within the cell. By the forces that set off that motion, the phonons' mean energy is 108 meV, and so the Huang–Rhys factor is 11. That makes the band 0.82 eV wide at half its height in the cold, and 0.84 eV at 300 K. The two states' parabolas cross 0.68 eV up, which is the classical barrier to capture without light. Any error in HSE06's gap passes into these energies. Stiff modes rule the phonons' mean energy, and far softer ones the atoms' motion, so that Huang–Rhys factor can't be trusted. The electron is taken from its band's edge, though by this method it first traps itself in this crystal, by 0.92 eV, which would lower the zero-phonon line by as much. In our tests in GaN, this method's emission peaks were 0.15 to 0.9 eV too low.", "By this method a hole also traps itself in the perfect crystal, by 0.42 eV, so no more than the rest of its depth binds it to the defect.", "These numbers aren't settled, and are only for information. Counted from the valence-band top, the runs put the level (+1/0) at 0.75 eV.", "The charge 0 is stable by only 0.16 eV, which is within this method's error, so it may not be stable at all. Only the nearest neighbours are listed, so longer bonds may be left out. HSE06 often makes so wide a gap too narrow, by a few tenths of an eV or, in the widest, by over 2 eV, so levels may lie further from one edge or both than is given, and one just inside the true gap may be missed. The edges' error also passes into the formation energies of charged states, and of those with a shallow or localised carrier.", "The remaining notes are on the crystal's structure and ground state.", "Only estimates put some other structures of this formula higher, so one may still be lower. They rest partly on a stored DFT result in our DFT code's r²SCAN+D4, shifted by a fit to the scale of our DFT code's r²SCAN+rVV10, and partly on a structure that a learned potential relaxed, and DFT didn't."]}, "run_times": {"this_property": ["Our DFT code, r²SCAN single point (40 atoms, 24 k-points): 26 s on 4 vCPUs (AMD EPYC).", "Our DFT code, r²SCAN single point (40 atoms, 96 k-points): 20 s on 16 vCPUs (AMD EPYC).", "Our DFT code, r²SCAN single point with band energies, 4 runs (40 atoms): from 10 s (24 k-points, bands at 7 k-points) to 26 s (24 k-points, bands at 44 k-points) on 16 vCPUs, summing to 62 s.", "Our DFT code, HSE06 single point with band energies (40 atoms, 18 k-points, bands at 2 k-points): 4.5 min on 16 vCPUs (Intel Xeon).", "Our DFT code, r²SCAN DFPT Γ-point phonons, permittivity and Born charges with their ground state (40 atoms, 24 k-points, further k-points of its own for the field's response): 4.7 min on 16 vCPUs (Intel Xeon).", "pydefect, finite-size charge corrections, 23 runs: 2 to 5 s each on 4 vCPUs (AMD EPYC), summing to 65 s.", "Its runs, timed or not, include those on the perfect crystal, and any on an element, but not those behind its hull of competing phases."]}}